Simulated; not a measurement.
{"formula": "CoRh3Ga2", "space_group": "P4/mmm", "property": "magnetic moments under pressure", "method": {"name": "r²SCAN, from cells of slightly less and more volume with the shape and atoms relaxed, at 0 K", "program": "dft", "known_error": "In our tests of r²SCAN on three strongly magnetic metals, the net moment's fall with pressure was within 12% of the measured one in two of them, but three times too small in YFe₂, and in 29 crystals whose d ln m/d ln V was 1 or more, another meta-GGA found no magnetic order in half, and typically differed by a factor of two in the rest."}, "notes": ["The remaining notes are on the crystal's structure and ground state.", "r²SCAN puts the magnetic metals Cr, Fe and Co too low in energy beside many of their compounds, so one that has been made can seem unstable, most of all where that element is among its competing phases.", "r²SCAN can give a metal moments that are too large, or that the real one lacks, and can choose the wrong order."], "caution": "Some of these results are doubtful; see the notes after them.", "structure": {"cell": {"a": 2.964, "c": 9.073}, "sites": [["Co", "1a", 0, 0, 0], ["Rh", "1d", 0.5, 0.5, 0.5], ["Rh", "2h", 0.5, 0.5, 0.1703], ["Ga", "2g", 0, 0, 0.33]], "relaxed_in": "r²SCAN", "starting_structure": "a calculated one from the Alexandria database"}, "values": {"log_moment_slope_with_log_volume": 0.13, "hydrostatic_bulk_modulus_GPa": 212}, "ground_state": {"method": "r²SCAN", "program": "dft", "energy_above_hull_meV_per_atom": 39, "magnetic_order": "ferromagnetic"}, "notes_on_the_results": {"notes": ["With 2% less and more volume (steps of 0.02 in ln V), and the shape and atoms relaxed, in the same magnetic order, the pressure changes by +4.46 and −4.03 GPa, which is a bulk modulus of 212 GPa. Each 1% of volume changes a by 0.32% and c by 0.35%.", "The integral of the spin density's size, which is 0.57 μB per atom, changes by −0.27% when squeezed and by +0.24% when stretched, so d ln m/d ln V is 0.13. The net moment changes by 0.000 and −0.001 μB per formula unit.", "Its elastic constants didn't settle whether the structure is mechanically stable, and these results are for it with its symmetry kept."]}, "run_times": {"this_property": ["r²SCAN relaxation in a fixed cell, 5 runs (6 atoms, 1,152 k-points, spin-polarised): from 17 s to 27 s (both of those: 3 steps) on 16 vCPUs (Intel Xeon), summing to 1.8 min."]}}